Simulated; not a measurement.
{"formula": "Ag2AuF8", "space_group": "C2/m", "property": "electric field gradients and quadrupole couplings", "method": {"name": "r²SCAN", "program": "dft", "known_error": "These runs use's own PAW data, which differ from the ground state's."}, "notes": ["The gradients are for atoms at rest. Vzz is the tensor's principal value of largest size. A coupling is the size of eQVzz/h, for the isotope's tabulated quadrupole moment Q (Stone, IAEA, INDC(NDS)-0833, 2021). A site's number counts its element's sites in the structure's order.", "Spin–orbit coupling is left out, which can move the gradients at and beside Au. In our tests it moved some heavy elements' by next to nothing, and Bi's in Bi₂Se₃ by over half."], "caution": "Some of these results are doubtful; see the notes after them.", "structure": {"cell": {"a": 10.054, "b": 7.391, "c": 4.304, "beta": 93.22}, "sites": [["Ag", "4i", 0.3761, 0, 0.7346], ["Au", "2a", 0, 0, 0], ["F", "4i", 0.1625, 0, 0.7623], ["F", "4i", 0.3927, 0, 0.2402], ["F", "8j", 0.0882, 0.1919, 0.2431]], "relaxed_in": "r²SCAN", "starting_structure": "a calculated one from the Alexandria database"}, "values": {"sites": {"Ag": {"Vzz_1e21_V_per_m2": 8.52, "asymmetry": 0.5}, "Au": {"Vzz_1e21_V_per_m2": 2.36, "asymmetry": 0.87, "Vzz_axis": "at 48° to its shortest bond (to F)", "isotope": "197Au", "quadrupole_coupling_size_MHz": 31.3, "highest_NQR_line_MHz": 17.5}, "F1": {"Vzz_1e21_V_per_m2": 29.2, "asymmetry": 0.03}, "F2": {"Vzz_1e21_V_per_m2": 15.8, "asymmetry": 0.62}, "F3": {"Vzz_1e21_V_per_m2": 28.2, "asymmetry": 0.06}}}, "ground_state": {"method": "r²SCAN", "program": "dft", "energy_above_hull_meV_per_atom": 44, "magnetic_order": "none"}, "notes_on_the_results": {"notes": ["By Löwdin's projections in the DFT code, Au's d orbitals hold 8.39 electrons, and dxy + dx²−y² − (dxz + dyz)/2 − dz² is −0.02, with z along the axis of Vzz. These counts move charge from anions to cations, so they compare only between sites with like neighbours, and to about 0.03 electron. A positive imbalance makes Vzz more positive, but uneven p orbitals, which aren't counted, often outweigh it.", "The gradient at Au is less sure than the known error says. Those of linear gold(I) were 11 to 38% too small, and those of square-planar gold(III) up to 1.9 mm/s off, most of all where the measured one is near zero.", "At Ag, F1, F2 and F3, a coarser mesh of k-points may change the gradient by up to a quarter, or by 0.04 × 10²¹ V/m² where it is small.", "Where the asymmetry is near 1, Vzz's sign and axis say little.", "The remaining notes are on the crystal's structure and ground state.", "The ground state's Fermi level lies about 0.4 eV below a gap of about 0.3 eV, with 1 hole between them for every 11 atoms.", "By the formula's charges, there are holes on its Ag or its anions, which r²SCAN may spread too far. So the real crystal may have moments or a gap, as most other salts with such holes do in our calculations."]}, "run_times": {"this_property": ["r²SCAN single point with electric field gradients (11 atoms, 1,200 k-points): 54 s on 4 vCPUs (Intel Xeon).", "r²SCAN single point with electric field gradients on a coarser k-mesh as a check (11 atoms, 576 k-points): 63 s on 4 vCPUs (Intel Xeon).", "r²SCAN single point (11 atoms, 576 k-points): 19 s on 16 vCPUs (AMD EPYC).", "Together these used 13 vCPU-minutes."]}}